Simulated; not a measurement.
{"formula": "Y6C2PSe3", "space_group": "C2/m", "property": "relaxed structure and formation energy", "method": {"name": "r²SCAN", "program": "dft", "known_error": "On compounds other than oxides and halides in our tests, it missed measured formation enthalpies by 0.06 eV per atom and volumes by 1.6% on average. Its competing phases and elements may have used any of our builds. Put on one zero, their energies agreed within 0.13 meV per atom in nine of ten, but about one magnetic run in fifty ended in another state."}, "notes": ["A learned potential took the relaxation's first steps, and DFT finished it. No distortion of lower symmetry was looked for, except any that an order of spins or orbitals brings, so the crystal may be unstable against one.", "The hull is built from a list of measured and predicted phases of these elements, in the same method. Most of those were relaxed by a learned potential and then loosely by DFT, which in a few left the potential's cell as it was.", "In our tests the cohesive energies of 22 transition metals missed by 0.4 eV per atom on average, and a compound carries its elements' errors in proportion.", "The states at the Fermi level are averaged over about 0.1 eV.", "A label such as Y1 counts that element's sites, in the structure's order.", "Our list of phases has no other structure of this formula, so none was compared."], "structure": {"cell": {"a": 17.236, "b": 3.855, "c": 7.982, "beta": 105.36}, "sites": [["Y", "4i", 0.1675, 0, 0.1202], ["Y", "4i", 0.1783, 0, 0.5587], ["Y", "4i", 0.4825, 0, 0.7492], ["C", "4i", 0.3308, 0, 0.6634], ["P", "2a", 0, 0, 0], ["Se", "2c", 0, 0, 0.5], ["Se", "4i", 0.3372, 0, 0.1677]], "relaxed_in": "r²SCAN", "before_relaxation": {"source": "a calculated one from the Alexandria database", "space_group": "C2/m", "cell": {"a": 17.279, "b": 3.86, "c": 8.007, "beta": 105.43}, "sites": [["Y", "4i", 0.1676, 0, 0.1205], ["Y", "4i", 0.1783, 0, 0.5585], ["Y", "4i", 0.4823, 0, 0.7493], ["C", "4i", 0.3307, 0, 0.6635], ["P", "2a", 0, 0, 0], ["Se", "2c", 0, 0, 0.5], ["Se", "4i", 0.3375, 0, 0.1679]]}}, "values": {"formation_energy_eV_per_atom": -1.619, "energy_above_hull_meV_per_atom": 4, "cohesive_energy_eV_per_atom": 5.86, "band_gap_eV": 0.0, "states_at_fermi_level_per_eV_per_atom": 0.18, "unenhanced_sommerfeld_coefficient_mJ_per_K2_per_mol_of_atoms": 0.41, "density_g_per_cm3": 5.36, "volume_Å3_per_atom": 21.31, "magnetic_order": "none", "dimensions_of_bonding": 3, "is_polar": false, "nearest_neighbours_Å": {"Y–C": 2.52, "Y–P": 2.74, "Y–Se": 2.84}, "neighbours": {"Y1": "2 C at 2.58 Å, 1 P at 2.79 Å, 3 Se (1 at 2.85 and 2 at 2.98 Å) and 3 Y (1 at 3.46 and 2 at 3.59 Å) [YC₂PSe₃ octahedron, angles 80 to 97°]", "Y2": "3 C (1 at 2.54 and 2 at 2.60 Å), 3 Se at 2.98 Å and 3 Y (2 at 3.45 and 1 at 3.46 Å) [YC₃Se₃ octahedron, angles 80 to 96°]", "Y3": "1 C at 2.52 Å, 2 P at 2.74 Å, 3 Se (2 at 2.84 and 1 at 3.00 Å) and 2 Y at 3.59 Å [YCP₂Se₃ octahedron, angles 82 to 96°]", "C": "6 Y at 2.52 to 2.60 Å", "P": "6 Y (4 at 2.74 and 2 at 2.79 Å)", "Se1": "6 Y (4 at 2.84 and 2 at 2.98 Å)", "Se2": "6 Y (1 at 2.85, 4 at 2.98 and 1 at 3.00 Å)"}, "lowest_mixture_of_other_formulas": [{"formula": "Y2CSe", "space_group": "R-3m", "share_of_atoms": 0.667, "formation_energy_eV_per_atom": -1.41, "structure_is_from": "Alexandria"}, {"formula": "Y2PSe", "space_group": "R-3m", "share_of_atoms": 0.333, "formation_energy_eV_per_atom": -2.048, "structure_is_by_analogy": true}], "energy_above_that_mixture_meV_per_atom": 4}, "notes_on_the_results": {"notes": ["Through its 2 C, 1 P and 3 Se, Y1 shares edges with 12 Y, and corners with 6 Y (Y–C/P/Se–Y 174 to 180°). Through its 3 C and 3 Se, Y2 shares edges with 12 Y, and corners with 6 Y (Y–C/Se–Y 174 to 180°). Through its 1 C, 2 P and 3 Se, Y3 shares edges with 12 Y, and corners with 6 Y (Y–C/P/Se–Y 175 to 180°).", "The formation energy is relative to hcp Y (ferromagnetic in r²SCAN, unlike the real metal; the moments lower that metal by about 40 meV per Y atom), graphite, black P (measured enthalpies usually start from red P or else from white P, which lies higher) and trigonal Se.", "No lower state came from starting with parallel spins."]}, "run_times": {"relaxation_and_ground_state": ["The learned potential PET-MAD, first guess at the structure, which DFT may not use (12 atoms): 8 s on 4 vCPUs (Intel Xeon).", "r²SCAN single point, 2 runs (12 atoms): 13 s (135 k-points, light settings) and 16 s (36 k-points, spin-polarised) on 4 vCPUs (AMD EPYC).", "r²SCAN single point, 3 runs (12 atoms): from 7 s (135 k-points, spin-polarised, light settings) to 13 s (405 k-points) on 16 vCPUs (AMD EPYC), summing to 28 s.", "r²SCAN relaxation (12 atoms, 160 k-points, 5 steps): 16 s on 16 vCPUs (AMD EPYC).", "r²SCAN single point with band energies (12 atoms, 200 k-points, bands at 282 k-points): 15 s on 16 vCPUs (AMD EPYC).", "Together these used 18 vCPU-minutes."]}}